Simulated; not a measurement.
{"formula": "SrIrF6", "space_group": "R-3", "property": "relaxed structure and formation energy", "method": {"name": "r²SCAN", "program": "Our DFT code, and our DFT code for spin–orbit coupling, in r²SCAN's locally collinear form", "known_error": "On oxides and halides in our tests, it missed measured formation enthalpies by 0.07 eV per atom and volumes by 1% on average. Its competing phases and elements may have used any of our builds. Put on one zero, their energies agreed within 0.13 meV per atom in nine of ten, but about one magnetic run in fifty ended in another state."}, "notes": ["The values with spin–orbit coupling rest on a further run, with no atom moved and the spins started along c. All the others leave it out. In our tests on six compounds, our DFT code and VASP differed by 0.01 eV per atom on average in the coupling's effect on the formation energy.", "The hull is built from a list of measured and predicted phases of these elements, in the same method. Most of those were relaxed by a learned potential and then loosely by DFT, which in a few left the potential's cell as it was.", "In our tests the cohesive energies of 22 transition metals missed by 0.4 eV per atom on average, and a compound carries its elements' errors in proportion.", "The formation energy is relative to fcc Sr (ferromagnetic in r²SCAN, unlike the real metal; the moments lower that metal by about 8 meV per Sr atom), fcc Ir and F₂ molecules.", "The magnetic orders were compared without spin–orbit coupling, which is strong on Ir, and can change which is lowest.", "r²SCAN can choose the wrong magnetic order, or give one to a crystal that really has none."], "caution": "Some of these results are doubtful; see the notes after them.", "structure": {"cell": {"a": 5.367, "c": 15.368}, "sites": [["Sr", "3a", 0, 0, 0], ["Ir", "3b", 0, 0, 0.5], ["F", "18f", -0.0328, 0.3531, 0.9084]], "relaxed_in": "r²SCAN", "before_relaxation": {"source": "a calculated one from the Open Quantum Materials Database", "space_group": "R-3", "cell": {"a": 5.107, "c": 14.568}, "sites": [["Sr", "3a", 0, 0, 0], ["Ir", "3b", 0, 0, 0.5], ["F", "18f", 0.0045, 0.3983, 0.9112]]}}, "values": {"formation_energy_eV_per_atom": -2.648, "energy_above_hull_meV_per_atom": 34, "cohesive_energy_eV_per_atom": 4.42, "band_gap_eV": 0.48, "gap_is_direct": false, "least_direct_gap_eV": 0.59, "density_g_per_cm3": 5.12, "volume_Å3_per_atom": 15.97, "magnetic_order": "ferromagnetic", "kind_of_order_is_decided_in_this_method": false, "net_moment_μB_per_formula_unit": 1.0, "formation_energy_with_spin_orbit_eV_per_atom": -2.693, "band_gap_with_spin_orbit_eV": 0.72, "dimensions_of_bonding": 3, "is_polar": false, "nearest_neighbours_Å": {"Ir–F": 1.94, "Sr–F": 2.44}, "neighbours": {"Sr": "6 F at 2.44 Å [SrF₆ octahedron]", "Ir": "6 F at 1.94 Å [IrF₆ octahedron]", "F": "1 Ir at 1.94 Å and 1 Sr at 2.44 Å"}, "lowest_mixture_of_other_formulas": [{"formula": "SrF2", "space_group": "Fm-3m", "share_of_atoms": 0.375, "formation_energy_eV_per_atom": -4.24, "structure_is_from": "the Materials Project"}, {"formula": "IrF3", "space_group": "R-3c", "share_of_atoms": 0.333, "formation_energy_eV_per_atom": -1.534, "structure_is_from": "the Materials Project"}, {"formula": "IrF6", "space_group": "Pnma", "share_of_atoms": 0.292, "formation_energy_eV_per_atom": -1.634, "structure_is_from": "the Materials Project"}], "energy_above_that_mixture_meV_per_atom": -70}, "notes_on_the_results": {"notes": ["DFT reaches this structure both by itself and after a learned potential has taken the relaxation's first steps. No distortion of lower symmetry was looked for, except any that an order of spins or orbitals brings, so the crystal may be unstable against one.", "The lowest orders that were compared lie within 1 meV per magnetic atom of each other, so in this method the crystal would order only below about 10 K, if at all, unless other pairs of spins couple more strongly.", "Through its 6 F, Sr shares corners with 6 Ir. Through its 6 F, Ir shares corners with 6 Sr.", "The crystal lies 34 meV per atom above another structure of this formula, one built by analogy with a form of BaIrF₆, in space group P-1. That structure has a formation energy of −2.683 eV per atom and 12.9 Å³ per atom, and is listed with 8 atoms in its primitive cell. On its own mesh of k-points, that structure's gap is 0.7 eV in r²SCAN (a full calculation may find another magnetic order, and a gap that differs by about 1 eV).", "The magnetic order is undecided, since the lowest states are too close to rank with confidence.", "The gap depends on the order: in r²SCAN and on the same k-points, another state, with opposed spins and no net moment, has a gap that is 0.09 eV wider.", "The band gap is indirect, from the zone-boundary point k = (0, 0, 1.5) to Γ. Both edges of the gap belong to the minority spin. The least direct gap within one spin lies at the zone-boundary point k = (0.5, 0, 0.5). Here k is in the reciprocal axes of the conventional cell.", "Without a U, the gap in r²SCAN of a compound with moments on an open d shell can be several times too narrow.", "Spin–orbit coupling takes its largest spin moment from 0.53 to 0.09 μB.", "The two runs' gaps are 0.75 eV with the coupling and 0.51 eV without it, and the gap that is given adds that change to the ground state's own.", "With spin–orbit coupling, Ir's spin density can point many ways within each atom, and r²SCAN has no unique form for that. The run with it takes the locally collinear form, which follows the spin's direction at each point. The gap and Ir's spin can depend strongly on that choice, and on the code. The projected form, which is our DFT code's default and takes only the spin along one axis, tends to give narrower gaps, and the multicollinear form wider ones. None is known to be the most accurate. We haven't tested this form's energies or densities of states against another code."]}, "run_times": {"relaxation_and_ground_state": ["The learned potential PET-MAD, first guess at the structure, which DFT may not use (8 atoms): 13 s on 4 vCPUs (Intel Xeon).", "Our DFT code, r²SCAN single point, 8 runs (8 atoms): from 7 s (81 k-points, spin-polarised) to 16 s (400 k-points, spin-polarised) on 4 vCPUs (AMD EPYC), summing to 84 s.", "Our DFT code, r²SCAN single point, 4 runs (16 atoms, spin-polarised): from 5 s (98 k-points, light settings) to 23 s (200 k-points) on 16 vCPUs (AMD EPYC), summing to 45 s.", "Our DFT code, r²SCAN relaxation (8 atoms, 196 k-points, spin-polarised, 7 steps): 10 s on 16 vCPUs (AMD EPYC).", "Our DFT code, r²SCAN relaxation (8 atoms, 98 k-points, spin-polarised, 7 steps): 17 s on 4 vCPUs (AMD EPYC).", "Our DFT code, r²SCAN single point with band energies, 2 runs (8 atoms, 400 k-points, spin-polarised): 10 s (bands at 28 k-points) and 12 s (bands at 172 k-points) on 16 vCPUs (AMD EPYC).", "Our DFT code, r²SCAN single point with band energies (8 atoms, 100 k-points, bands at 13 k-points, spin-polarised): 14 s on 4 vCPUs (Intel Xeon).", "Our DFT code, r²SCAN+SOC single point with band energies (8 atoms, 100 k-points, bands at 13 k-points, with a search for the band edges over many further k-points): 69 s on 4 vCPUs (Intel Xeon).", "Together these used 34 vCPU-minutes."]}}